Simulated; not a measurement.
{"title": "On MgF₂(110), AlCl(CH₃)₂ hands one Cl to one Mg atom, and leaves with one of the surface's halogen atoms", "sort": "barrier of a ligand exchange", "process": "A model of a step in thermal atomic layer etching. Materials and reagents are varied systematically, so this pair needn't be a known or workable etch.", "equation": "F* + AlCl(CH₃)₂ → Cl* + AlF(CH₃)₂", "notation": "A star marks what is bound to the surface. Each gas is the one written molecule, though some would condense or form dimers, as those of Al and Ga do strongly.", "surface": "MgF₂(110). The reacting atom is one of the top Mg atoms, chosen for its low coordination. It starts with 5 F as neighbours, of which no F is terminal. Only paths that hand the ligand to that atom were searched.", "series": [{"series": "On fluorides and fluorinated surfaces, AlCl(CH₃)₂ hands one Cl to a metal atom, and leaves with one of the surface's halogen atoms", "what_changes": "the surface", "here": "MgF₂(110)"}, {"series": "On the (110) face of a rutile difluoride, AlCl(CH₃)₂ hands one Cl to a metal atom, and leaves with one of the surface's halogen atoms", "what_changes": "the compound", "here": "MgF₂"}, {"series": "On MgF₂(110), a reagent hands one Cl to one Mg atom, and leaves with one of the surface's halogen atoms", "what_changes": "the reagent", "here": "AlCl(CH₃)₂"}, {"series": "On MgF₂(110), a compound of Al hands one Cl to one Mg atom, and leaves with one of the surface's halogen atoms", "what_changes": "the ligands that stay", "here": "AlCl(CH₃)₂"}, {"series": "On MgF₂(110), Al(CH₃)₂L hands one L to one Mg atom, and leaves with one of the surface's halogen atoms", "what_changes": "the ligand L", "here": "Cl"}, {"series": "On MgF₂(110), AlCl(CH₃)₂ hands one Cl after another to one Mg atom", "what_changes": "the number that the atom has already", "here": 0}], "method": {"slab": "The slab was cut from the crystal, at r²SCAN+rVV10's lattice, as a stoichiometric and nonpolar one whose ending the learned potential PET-MAD chose. Both its sides were relaxed in r²SCAN+rVV10 before its lowest atoms were held. For this record DFT relaxed all but the 40 held atoms of the slab's 144 (Mg₄₈F₉₆), in a periodic cell of 13.02 by 13.78 Å at 62° (1.58 nm²) that is 25 Å high.", "dft": "Plane-wave PAW DFT, with a cutoff of 570 eV (around which the plane waves fade out), the Γ point alone, Gaussian smearing of 0.02 eV and a dipole correction. Each gas is one molecule in a box, at the same cutoff. Structures were converged on r²SCAN+rVV10's own forces, to 0.03 eV/Å unless a doubt says otherwise, by our optimiser, in which a learned potential only chooses the next point. Each energy is then a single point with a search for lower electronic states, magnetic ones included. The values in HSE06-D3(BJ), rev-vdW-DF2, RPBE and ωB97M-V are such single points on r²SCAN+rVV10's structures, and not those methods' own minima or saddles. RPBE has no dispersion term, so can put a state that dispersion binds, as it does a large adsorbed molecule, far too high.", "search": "Paths were searched with the potential PET-MAD (PET-MAD-S 1.6, learned from r²SCAN without spin), with D3(BJ) added. From 16 choices of reacting atoms it relaxed 235 poses with the bonds half made, tried to climb from 42 of them to saddles, and drove the bonds from 20 other starts, and found 26 paths, repeats included. The choices were of these sorts: Al goes to a bridging F that isn't bonded to that Mg atom; Al goes to a bridging F of the same Mg atom. 4 of the lowest paths were then tried in DFT. The record gives one that runs downhill from the gas if there is one, and otherwise the lowest, preferring those without side reactions. A lower path, or another reaction altogether, may exist. Any barrier between the gas and the path's start wasn't searched for in DFT. Where a path's products lie above its saddle, it was ranked mostly by their energy in the potential. The potential also searched for deeper bound states, from about 30 starts in which the ligand had already passed.", "zero_point_terms": "They are harmonic, from the vibrations of 19 atoms at and around the reacting bonds, with all the others held.", "warnings": "The optimiser's points go through the program's interface for dynamics, which can warn of a trajectory's energy whenever the search jumps to an unrelated structure. A real change of electronic state at a given structure shows against its single point, and is then listed as a doubt."}, "known_errors": ["This sort missed our check against the temperatures at which chlorosilanes begin to exchange Cl for F on fluoride powders, which tests only an order. Over 14 cases, the path's highest point over the free reagent in r²SCAN+rVV10 put 16 of 22 like pairs (73%) in the measured order, where the mark was 75% and chance gives 50%. No other reagent or sort of surface was tested. Si(CH₃)₄, which doesn't react, lay above SiCl₄ on 5 of the 5 fluorides that have both values, where the mark was 5 of 6. No single step's measured barrier was found.", "A search with twice the effort and another seed led DFT to a highest saddle or a product over 0.1 eV lower in 8 of 28 repeated cases (by up to 1.19 eV), and to another sort of outcome in 3. On bare oxides alone, it found a lower one in 4 of 7. A finer k-mesh changed 14 cases' energies by 0.003 eV on average (0.4% of their mean size), and by at most 0.01.", "Molecules and crystals passed our check of the changes between like cases, against measured or tabulated enthalpies, which include the vibrations that these energies lack. r²SCAN+rVV10's mean errors, with their shares of the enthalpies' mean size, were 0.17 eV (5%) for 19 sublimations of halides, 0.10 eV (9%) for 13 gaseous dimers and adducts, 0.31 eV (33%) for 9 gas reactions that each exchange two to four F for Cl (half of it from InF₃ alone) and 0.33 eV (35%) for 4 reactions that form gaseous acetylacetonates. In the first two groups its values mostly lie above the enthalpies. On r²SCAN+rVV10's structures the four shares were 4, 8, 50 and 52% in HSE06-D3(BJ); 11, 10, 39 and 46% in rev-vdW-DF2; 43, 42, 41 and 53% in RPBE; 4, 5, 35 and 24% in ωB97M-V.", "Energies are electronic ones, extrapolated to no smearing, with no zero-point, thermal or entropy terms and no spin–orbit coupling. They hold for this slab and coverage, and the slab's size wasn't varied for this case."], "doubts": ["Some of these results are doubtful; see the notes after them."], "reacting_bonds": {"site_and_mechanism": "Al goes to a bridging F that isn't bonded to that Mg atom", "bonds_to_form": ["Cl146–Mg47", "Al145–F133"], "bonds_to_break": ["Al145–Cl146"]}, "outcome": "No saddle was found on this path. The atoms were dragged into the product's bonding, and fell out of it when they were let go. So as far as it was followed, this path needs only the rise to the products apart. The rest of the way to the gas wasn't calculated. Off this path, a larger rise is the leaving molecule's desorption (with any later settling of the surface), after the exchange, from the most strongly bound state that a separate search found.", "values": [{"quantity": "rise with no saddle", "definition": "The energy of the products apart less that of the path's start. r²SCAN+rVV10 found no saddle on the way. The other methods didn't test for one.", "eV": {"r²SCAN+rVV10": 2.1, "HSE06-D3(BJ)": 2.07, "rev-vdW-DF2": 1.86, "RPBE": 1.19, "ωB97M-V": 2.02}, "agreement": "The slab's 4 methods with dispersion span 0.24 eV, or 11% of r²SCAN+rVV10's value.", "zero_point_term_to_add_eV": {"r²SCAN+rVV10": -0.06}}, {"quantity": "adsorption energy", "definition": "The energy of the path's start less that of the reactants apart. It's negative where the gas binds. That state is a chemically bound adduct, with Al145–F133 formed. Only places near the reacting sites were searched.", "eV": {"r²SCAN+rVV10": -1.97, "HSE06-D3(BJ)": -1.99, "rev-vdW-DF2": -1.68, "RPBE": -0.87, "ωB97M-V": -1.91}, "agreement": "The slab's 4 methods with dispersion agree on the sign, and span 0.31 eV, or 16% of r²SCAN+rVV10's value. RPBE, without dispersion, has the same sign as r²SCAN+rVV10.", "zero_point_term_to_add_eV": {"r²SCAN+rVV10": 0.05}}, {"quantity": "reaction energy", "definition": "The energy of the products apart less that of the reactants apart. It's negative where the step releases energy. The surface after was relaxed from this path's end, and may not be in its lowest form.", "eV": {"r²SCAN+rVV10": 0.13, "HSE06-D3(BJ)": 0.08, "rev-vdW-DF2": 0.17, "RPBE": 0.32, "ωB97M-V": 0.1}, "agreement": "The slab's 4 methods with dispersion agree on the sign, and span 0.09 eV, or 69% of r²SCAN+rVV10's value. RPBE, without dispersion, has the same sign as r²SCAN+rVV10.", "zero_point_term_to_add_eV": {"r²SCAN+rVV10": -0.01}}, {"quantity": "energy of the deepest bound state that a separate search found", "definition": "From the reactants apart. The potential proposed it, and DFT relaxed it. The way into it wasn't calculated. In it the exchange is done, and the molecule that is to leave is still adsorbed. It has the bonds Mg34–Cl146 2.38, Mg36–Cl146 2.39, Mg43–F133 1.92, F130–Al145 1.88, F133–Al145 1.76, Al145–C147 1.94 and Al145–C151 1.94 Å.", "eV": {"r²SCAN+rVV10": -2.16, "HSE06-D3(BJ)": -2.16, "rev-vdW-DF2": -1.78, "RPBE": -0.86, "ωB97M-V": -2.1}, "agreement": "The slab's 4 methods with dispersion agree on the sign, and span 0.38 eV, or 18% of r²SCAN+rVV10's value. RPBE, without dispersion, has the same sign as r²SCAN+rVV10."}, {"quantity": "rise from that state", "definition": "The energy of the leaving gas and the surface after the step, less that state's. It is the leaving molecule's desorption (with any later settling of the surface), after the exchange, from the most strongly bound state that a separate search found. It matters only if the molecule reaches that state. The other values count from the path's own states.", "eV": {"r²SCAN+rVV10": 2.29, "HSE06-D3(BJ)": 2.24, "rev-vdW-DF2": 1.95, "RPBE": 1.18, "ωB97M-V": 2.2}, "agreement": "The slab's 4 methods with dispersion span 0.34 eV, or 15% of r²SCAN+rVV10's value."}], "notes": ["Once the gas had left, the ligand moved to another atom, from Mg47 to Mg34 and Mg36.", "DFT also converged a saddle of a proposed path, at -1.45 eV from the reactants apart, which isn't on the path that is given."], "states": {"about": "All of these are r²SCAN+rVV10's, unless a key names another method. An atom's number is its place in the cell, and a bonded neighbour is any atom within about 1.3 times the sum of the covalent radii, which at a saddle can be a mere contact. Energies count from the surface before the step, with any arriving gas far away. A slab's gap and edges are those of the whole thin slab at its k-points, surface states and underside included, so they aren't the material's own. Where a molecule has no bound empty level, its LUMO is a state of its box. The dipole is the whole cell's, and is positive where its positive end is on top.", "in_order": [{"state": "the surface before the step", "is": "a minimum", "bonded_neighbours_Å": {"Mg47": "F111 1.91, F96 1.96, F128 1.96, F121 1.96, F118 1.96", "F133": "Mg34 1.90, Mg36 1.90"}, "bader_charges_e": {"Mg47": 1.8, "F133": -0.89}, "gap_eV": {"r²SCAN+rVV10": 6.8, "HSE06-D3(BJ)": 8.13}, "band_edges_from_the_vacuum_eV": {"r²SCAN+rVV10": {"highest_filled": -9.2, "lowest_empty": -2.39}, "HSE06-D3(BJ)": {"highest_filled": -10.34, "lowest_empty": -2.21}}, "dipole_e_Å": 0.0}, {"state": "the arriving gas", "is": "a molecule of AlC₂H₆Cl", "lengths_Å": {"Al145–Cl146": 2.11}, "bonded_neighbours_Å": {"Al145": "C151 1.94, C147 1.94, Cl146 2.11", "Cl146": "Al145 2.11"}, "bader_charges_e": {"Al145": 2.36, "Cl146": -0.85}, "homo_lumo_gap_eV": {"r²SCAN+rVV10": 5.82, "HSE06-D3(BJ)": 6.49}}, {"state": "the path's start", "is": "a minimum", "energy_eV": -1.97, "lengths_Å": {"Cl146–Mg47": 2.46, "Al145–F133": 1.86, "Al145–Cl146": 2.27}, "bonded_neighbours_Å": {"Mg47": "F128 1.98, F96 1.98, F111 2.00, F118 2.01, F121 2.01, Cl146 2.46", "F133": "Al145 1.86, Mg36 2.07, Mg34 2.07", "Al145": "F133 1.86, C151 1.94, C147 1.94, Cl146 2.27", "Cl146": "Al145 2.27, Mg47 2.46"}, "bader_charges_e": {"Mg47": 1.79, "F133": -0.93, "Al145": 2.43, "Cl146": -0.85, "sum over the atoms from the gas": 0.05}, "gap_eV": {"r²SCAN+rVV10": 4.05, "HSE06-D3(BJ)": 4.86}, "dipole_e_Å": -0.19}, {"state": "the path's end", "is": "no minimum, but the point to which the atoms were dragged", "energy_eV": -1.4, "lengths_Å": {"Cl146–Mg47": 2.37, "Al145–F133": 1.81, "Al145–Cl146": 2.89}}, {"state": "the surface after the step", "is": "a minimum", "lengths_Å": {"Cl146–Mg47": 3.78}, "bonded_neighbours_Å": {"Mg47": "F111 1.92, F96 1.96, F128 1.96, F118 1.97, F121 1.97", "Cl146": "Mg34 2.39, Mg36 2.39"}, "bader_charges_e": {"Mg47": 1.8, "Cl146": -0.84}, "gap_eV": {"r²SCAN+rVV10": 5.3, "HSE06-D3(BJ)": 6.14}, "band_edges_from_the_vacuum_eV": {"r²SCAN+rVV10": {"highest_filled": -7.89, "lowest_empty": -2.58}, "HSE06-D3(BJ)": {"highest_filled": -8.53, "lowest_empty": -2.39}}, "dipole_e_Å": -0.18, "other_bonds_since_the_reactants": "Mg34–Cl146 and Mg36–Cl146 formed"}, {"state": "the leaving gas", "is": "a molecule of AlC₂H₆F", "lengths_Å": {"Al145–F133": 1.66}, "bonded_neighbours_Å": {"F133": "Al145 1.66", "Al145": "F133 1.66, C147 1.94, C151 1.94"}, "bader_charges_e": {"F133": -0.89, "Al145": 2.41}, "homo_lumo_gap_eV": {"r²SCAN+rVV10": 6.16, "HSE06-D3(BJ)": 6.68}}]}, "structures": {"about": "Positions in Å of the reacting groups and the atoms that hold them, with the vacuum along +z. The minima and saddles are r²SCAN+rVV10's. The slab is periodic in its plane, so two bonded atoms may be printed a cell apart.", "the path's start": "Mg34 6.52 1.47 13.83; Mg36 6.52 4.60 13.83; Mg47 3.26 3.04 13.87; F96 2.03 4.58 13.84; F111 3.26 3.04 11.86; F118 4.54 1.49 13.78; F121 4.54 4.59 13.78; F128 2.02 1.49 13.84; F133 6.38 3.04 15.17; Al145 5.68 3.03 16.89; Cl146 3.48 3.03 16.31; C147 6.11 1.34 17.73; H148 7.19 1.15 17.74; H149 5.80 1.37 18.78; H150 5.65 0.47 17.27; C151 6.10 4.72 17.75; H152 7.18 4.86 17.88; H153 5.72 5.60 17.23; H154 5.67 4.71 18.76", "the surface after the step": "Mg34 6.51 1.45 13.93; Mg36 6.51 4.62 13.93; Mg47 3.28 3.04 13.73; F96 2.04 4.55 13.92; F111 3.25 3.04 11.81; F118 4.50 1.50 13.85; F121 4.50 4.57 13.85; F128 2.04 1.52 13.92; Cl146 6.49 3.04 15.72", "the deeper bound state": "Mg34 6.52 1.46 13.94; Mg36 6.54 4.62 13.93; Mg43 -3.24 6.08 13.85; Mg47 3.27 3.04 13.74; F96 2.04 4.60 13.96; F111 3.23 3.04 11.82; F118 4.50 1.51 13.84; F121 4.50 4.55 13.84; F128 2.05 1.51 13.92; F130 -0.23 6.06 15.16; F133 -2.85 6.12 15.73; Al145 -1.35 6.03 16.66; Cl146 6.48 3.04 15.72; C147 -1.07 7.70 17.62; H148 -1.30 8.59 17.04; H149 -1.71 7.72 18.52; H150 -0.04 7.81 17.97; C151 -1.24 4.28 17.49; H152 -1.80 4.29 18.43; H153 -1.66 3.48 16.88; H154 -0.22 3.98 17.73"}, "notes_on_the_results": {"doubts": ["The path was followed only to where the leaving halogen is still bonded to the surface, so a saddle may follow, and the rise may be larger."]}, "run_times": ["search for a molecule's low forms with the learned potential OrbMol-v2, 2 runs (10 atoms): 18 to 21 s each on 8 vCPUs (AMD EPYC).", "search for the step's paths with the learned potential PET-MAD and D3(BJ) (154 atoms): 6,464 s on 16 vCPUs (AMD EPYC).", "r²SCAN+rVV10 relaxation, with the learned potential PET-MAD choosing the steps, 12 runs (144 to 154 atoms): 34 to 238 s each on 16 vCPUs (AMD EPYC, Intel Xeon).", "r²SCAN+rVV10 single point, with a search for lower electronic states, 14 runs (144 to 154 atoms): 54 to 240 s each on 16 vCPUs (AMD EPYC, AMD EPYC 9755, Intel Xeon).", "r²SCAN+rVV10 relaxation of a molecule in the DFT code, with the learned potential PET-MAD choosing the steps, 3 runs (10 atoms): 19 to 26 s each on 8 vCPUs (AMD EPYC).", "r²SCAN+rVV10 single point of a molecule in the DFT code, with a search for lower electronic states, 5 runs (10 atoms): 26 to 54 s each on 8 vCPUs (AMD EPYC).", "r²SCAN+rVV10 search for saddles and their ends in the DFT code, with the learned potential PET-MAD choosing the steps (154 atoms): 3,264 s on 16 vCPUs (Intel Xeon).", "rev-vdW-DF2 single point of a molecule in the DFT code, with a search for lower electronic states, 4 runs (10 atoms): 18 to 37 s each on 8 vCPUs (AMD EPYC).", "RPBE single point of a molecule in the DFT code, with a search for lower electronic states, 4 runs (10 atoms): 11 to 16 s each on 8 vCPUs (AMD EPYC).", "HSE06-D3(BJ) single point of a molecule in the DFT code, with a search for lower electronic states, 4 runs (10 atoms): 25 to 37 s each on 8 vCPUs (AMD EPYC).", "ωB97M-V single point of a molecule in the DFT code, with a search for lower electronic states, 2 runs (10 atoms): 50 to 72 s each on 8 vCPUs (AMD EPYC).", "rev-vdW-DF2 single point, with a search for lower electronic states, 4 runs (144 to 154 atoms): 40 to 191 s each on 16 vCPUs (AMD EPYC, Intel Xeon).", "RPBE single point, with a search for lower electronic states, 4 runs (144 to 154 atoms): 31 to 150 s each on 16 vCPUs (AMD EPYC, Intel Xeon).", "HSE06-D3(BJ) single point, with a search for lower electronic states, 2 runs (144 atoms): 271 to 401 s each on 16 vCPUs (AMD EPYC, Intel Xeon).", "ωB97M-V single point, with a search for lower electronic states, 2 runs (144 atoms): 1,090 to 1,179 s each on 16 vCPUs (AMD EPYC, Intel Xeon).", "rev-vdW-DF2 single points on 2 structures in the DFT code, with a search for lower electronic states (154 atoms): 103 s on 16 vCPUs (AMD EPYC).", "RPBE single points on 2 structures in the DFT code, with a search for lower electronic states (154 atoms): 85 s on 16 vCPUs (AMD EPYC).", "HSE06-D3(BJ) single points on 2 structures in the DFT code, with a search for lower electronic states (154 atoms): 1,137 s on 16 vCPUs (AMD EPYC 9755).", "ωB97M-V single points on 2 structures in the DFT code, with a search for lower electronic states (154 atoms): 5,566 s on 16 vCPUs (Intel Xeon).", "r²SCAN+rVV10 force constants by finite differences in the DFT code, 3 runs (144 to 154 atoms): 739 to 1,963 s each on 16 vCPUs (Intel Xeon, Intel Xeon 6975P-C).", "r²SCAN+rVV10 force constants by finite differences in the DFT code, 2 runs (10 atoms): 223 to 241 s each on 8 vCPUs (AMD EPYC).", "search for bound states with the learned potential PET-MAD and D3(BJ) (154 atoms): 332 s on 16 vCPUs (AMD EPYC).", "HSE06-D3(BJ) single point, with a search for lower electronic states, 2 runs (144 to 154 atoms): 17 to 18 s each on one H100.", "ωB97M-V single point, with a search for lower electronic states (154 atoms): 38 s on one H100.", "ωB97M-V single point, with a search for lower electronic states (144 atoms): 32 s on one H200.", "search for low forms with the learned potential PET-MAD and D3(BJ) (144 atoms): 1,220 s on 16 vCPUs (AMD EPYC).", "r²SCAN+rVV10 relaxation of a molecule in the DFT code, with the learned potential OrbMol-v2 choosing the steps, 2 runs (10 atoms): 19 to 28 s each on 16 vCPUs (AMD EPYC).", "a run of the DFT code that needed more memory, 2 runs (10 atoms): 33 to 49 s each on 8 vCPUs (AMD EPYC).", "ωB97M-V single point of a molecule in the DFT code, with a search for lower electronic states, 2 runs (10 atoms): 17 to 19 s each on one H200."]}